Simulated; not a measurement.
{"series": "Competing phases: rutile TiO₂ with n times 1 Ca for Ti and 2 interstitial H, in the lowest arrangement found, stress-free", "what_changes": "the share", "about": "These values are gathered from the members' own records, and the series may have further members that aren't given here. A pair of members is compared in the methods that have both. The methods disagree on it if two put it in opposite orders, each by more than any stated margin, and it's otherwise too close to tell if one is within that margin. Signs are counted likewise. A percentage is null where the mean size is within the margin. Agreement between methods doesn't show that they're right.", "quantities": [{"quantity": "the anatase phase's energy over the rutile one's, in meV per formula unit", "methods_and_checks": [{"for": ["n = 0"], "about": "DFT in VASP at 0 K, in small ordered cells, from structures that the learned potential PET-MAD proposed. Each functional has its own relaxations, but for HSE06, which is on the r²SCAN+rVV10 structures. Of the checks against measurements that bear on such cells, r²SCAN+rVV10 passed none and missed 1, as the members' records say. Every method here puts undoped anatase, brookite and α-PbO₂-type TiO₂ below rutile, though all three are measured to lie above it."}, {"for": ["n = 1 in 16 formula units, Ti₁₅CaH₂O₃₂", "n = 1 in 8 formula units, Ti₇CaH₂O₁₆"], "about": "DFT in VASP at 0 K, in small ordered cells, from structures that the learned potential PET-MAD proposed. Each functional has its own relaxations, but for HSE06, which is on the r²SCAN+rVV10 structures. Of the checks against measurements that bear on such cells, r²SCAN+rVV10 passed none and missed 1, as the members' records say. A doped cell is one arrangement in one shape of cell, either of which can decide the sign of a change. Every method here puts undoped anatase, brookite and α-PbO₂-type TiO₂ below rutile, though all three are measured to lie above it."}], "members": [{"member": "n = 0", "r²SCAN+rVV10": -4.3, "PBEsol": -62.8, "LDA": -34.6, "HSE06": -91.3}, {"member": "n = 1 in 16 formula units, Ti₁₅CaH₂O₃₂", "r²SCAN+rVV10": 4.1, "PBEsol": -49.9, "LDA": -22.2, "HSE06": -82.3}, {"member": "n = 1 in 8 formula units, Ti₇CaH₂O₁₆", "r²SCAN+rVV10": -1.4, "PBEsol": -43.7, "LDA": -18.8, "HSE06": -78.1}], "agreement": {"margin": 1.5, "all methods": {"on_each_member's_sign": {"agree": 1, "disagree": 1, "too_close_to_tell": 1}, "on_each_pair's_order": {"agree": 2, "disagree": 1}}, "PBEsol against r²SCAN+rVV10": {"on_each_member's_sign": {"agree": 1, "disagree": 1, "too_close_to_tell": 1}, "on_each_pair's_order": {"agree": 2, "disagree": 1}, "mean_difference": -51.6, "mean_absolute_difference_as_percent_of_the_mean_size": 1579.6, "mean_absolute_difference_in_changes_between_members_as_percent_of_their_mean_size": 192.9}, "LDA against r²SCAN+rVV10": {"on_each_member's_sign": {"agree": 1, "disagree": 1, "too_close_to_tell": 1}, "on_each_pair's_order": {"agree": 2, "disagree": 1}, "mean_difference": -24.7, "mean_absolute_difference_as_percent_of_the_mean_size": 755.1, "mean_absolute_difference_in_changes_between_members_as_percent_of_their_mean_size": 153.6}, "HSE06 against r²SCAN+rVV10": {"on_each_member's_sign": {"agree": 1, "disagree": 1, "too_close_to_tell": 1}, "on_each_pair's_order": {"agree": 2, "disagree": 1}, "mean_difference": -83.4, "mean_absolute_difference_as_percent_of_the_mean_size": 2552.0, "mean_absolute_difference_in_changes_between_members_as_percent_of_their_mean_size": 122.6}}}]}